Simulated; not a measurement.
{"formula": "CaO", "space_group": "Fm-3m", "property": "the electronic permittivity and Born charges in a chosen functional, on the same structure", "method": {"name": "the electrons' response, starting from the crystal as relaxed in r²SCAN", "program": "our DFT code", "settings": {"functional": "pbesol"}, "run_in": "PBEsol", "as_run": ["Our DFT code calculated the response to a field by perturbation theory in PBEsol, on the structure from r²SCAN."], "by_quantity": ["birefringence: PBEsol, on the structure from r²SCAN, of the electrons alone, at long wavelengths; in size", "electronic permittivity: PBEsol, on the structure from r²SCAN", "refractive index: PBEsol, on the structure from r²SCAN, of the electrons alone, at long wavelengths"], "in_general": "Perturbation theory in the chosen functional, with no U, gives the electrons' response to a uniform field, with local fields and exchange and correlation. The structure and magnetic order stay the ground state's, so a difference between functionals is the electrons' alone. Against about 20 crystals' measurements, the mean permittivity in PBEsol was typically 10% high, in r²SCAN 4% high and in HSE06 2% off, more at narrow gaps. Our DFT code, or in a repeat VASP, gives the permittivity and the Born charges, and our own scripts impose the crystal's symmetry and the charges' sum rule, and take square roots for the indices."}, "notes": ["Our DFT code calculated the response to a field by perturbation theory in PBEsol, on the structure from r²SCAN."], "structure": {"cell": {"a": 4.795}, "sites": [["Ca", "4a", 0, 0, 0], ["O", "4b", 0.5, 0.5, 0.5]], "relaxed_in": "r²SCAN", "starting_structure": "a measured one from the Crystallography Open Database"}, "values": {"electronic_permittivity_in_PBEsol": 3.85, "refractive_index_in_PBEsol": 1.962, "birefringence_in_PBEsol": 0}, "notes_on_the_results": {"notes": ["Electronic permittivity ε∞, with the ions held: 3.85. Well below the gap and above the vibrations, the mean gives a refractive index of 1.962.", "Born charges in e, as means over directions: Ca +2.35, O −2.35."]}, "run_times": {"this_calculation": ["Our DFT code, PBEsol single point (2 atoms, 7×7×7 k-mesh): 2 s on 4 vCPUs (Intel Xeon).", "Our DFT code, PBEsol DFPT permittivity and Born charges with their ground state (2 atoms, 7×7×7 k-mesh, 8×8×8 k-mesh for the field's response in a reduced basis): 4 s on 4 vCPUs (Intel Xeon).", "Together these used 24 vCPU-seconds."]}}